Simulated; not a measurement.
{"formula": "V3C", "space_group": "Pmmn", "property": "optical response and colour of a metal", "method": {"name": "r²SCAN", "program": "dft", "known_error": "In our tests on 21 metals, its reflectance near 633 nm missed the measured one by 4 percentage points in the median, but by 19 to 28 in copper, TiN and AuAl₂, and in an earlier test by 38 in VN."}, "notes": ["The spectrum is that of independent particles, without local fields or spin–orbit coupling. The free electrons' damping isn't calculated, but taken as 0.1 eV. The transitions between bands are smeared by 0.1 eV, and their lifetimes, which would smooth peaks and dips, are left out.", "A reflectance is a flat surface's at normal incidence, and the colour is that of its mirror reflection in daylight. They and ε are means over polarisations. The film is free-standing and has that mean ε, and the sunlight is AM1.5G. The sphere is far smaller than the wavelength, and a value for a range is a mean over photon energy.", "The lowest plasmon is taken as the first energy at which ε₁ rises through zero with an ε₂ under 2, or under 5 if that zero is sharp. The strongest peak of energy loss can lie far higher. Over 8 eV ε₁ often grazes zero, so the plasmon can be many eV wide, and another zero could have counted. Its energy hasn't been tested against measurement."], "values": {"unscreened_plasma_energy_of_free_electrons_eV": 3.33, "least_unscreened_plasma_energy_over_polarisations_eV": 2.63, "polarisation_of_plasmon_and_onset": "along a", "lowest_plasmon_eV": 15.69, "interband_onset_eV": null, "reflectance_percent": {"450 nm": 55, "550 nm": 58, "633 nm": 57, "650 nm": 58}, "permittivity_at_633_nm": {"ε1": 5.0, "ε2": 29}, "interband_ε2": {"0.5 eV": 53, "0.75 eV": 50, "1 eV": 46, "1.25 eV": 36, "1.5 eV": 33, "2 eV": 29, "3 eV": 24, "5 eV": 9.7}, "colour_CIELAB": {"L*": 80, "a*": 0, "b*": 2, "C*": 2}, "sunlight_absorbed_by_an_opaque_piece_percent": 41, "daylight_through_a_10_nm_film_percent": 16, "width_of_hyperbolic_range_eV": 0.0, "absorption_of_a_small_sphere_in_water_um2_per_um3": {"400 to 700 nm": 10, "700 to 1350 nm": 3.7}, "mean_interband_ε2_from_800_to_2500_nm": 43}, "structure": {"origin_choice": 2, "cell": {"a": 4.182, "b": 7.876, "c": 2.798}, "sites": [["V", "2a", 0.25, 0.25, 0.0554], ["V", "4e", 0.25, 0.5744, 0.3868], ["C", "2b", 0.25, 0.75, 0.8811]], "relaxed_in": "r²SCAN", "starting_structure": "a calculated one from the Open Quantum Materials Database"}, "ground_state": {"method": "r²SCAN", "program": "dft", "energy_above_hull_meV_per_atom": 60, "magnetic_order": "none"}, "notes_on_the_results": {"notes": ["The free electrons' plasma energy is 3.33 eV (4.1 along a, 3.1 along b and 2.6 along c). The plasmon is given for light polarised along a, where the crystal conducts best. That polarisation's ε₁ first rises through zero at 0.59 eV, but with an ε₂ of 44 that is too damped to count as a plasmon. The lowest zero that is sharp, or has little loss, is the plasmon at 15.69 eV.", "For light polarised along a, the ε₂ of the transitions between bands is already over 1 at 0.3 eV, the lowest energy that is looked at, so no onset is given. A clear window, in which it stays under 1 just above the plasmon, is looked for only where the plasmon lies under 5 eV.", "At 633 nm, depending on the polarisation, it reflects 61% along a, 54% along b and 58% along c, a contrast of 7 points.", "The absorption of a small sphere of it in water has no strong, clear peak between 0.5 and 5 eV, but rises to 55 μm² per μm³ by 5 eV. The sphere's plasmon needs ε₁ near −3.5 and a small ε₂.", "From 2.05 eV to 2.96 eV, ε₁ is negative for one polarisation and positive for another, and that is the widest of several such stretches. But to count as hyperbolic it has to be larger in size than ε₂ in both, and no such range is 0.05 eV wide. Within that stretch it comes nearest at 2.23 eV, where ε is −6.2 + 27i along a, 7.2 + 32i along b and 3.2 + 23i along c.", "The remaining notes are on the crystal's structure and ground state.", "Another structure of this formula, one from Alexandria in space group Cmcm, lies 31 meV per atom below the crystal."]}, "run_times": {"this_property": ["r²SCAN single point with independent-particle optics (8 atoms, 616 k-points, 308-point k-mesh for the optics, 105 bands, k·p interpolation between the k-points): 2.1 min on 4 vCPUs (Intel Xeon)."]}}